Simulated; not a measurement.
{"material": "P-62m Pd₂Ge(10-10) on P4/mmm CuAu(101)", "family": "joints between two conductors", "design": {"substrate": "CuAu", "film": "Pd2Ge", "fit": 1}, "method": "One abrupt interface between two stoichiometric slabs in vacuum, at 0 K, with the film strained to the substrate. Indices are on the axes of each space group's standard setting. Each crystal was relaxed beforehand in r²SCAN+rVV10 in VASP. The learned potential PET-MAD ranked its faces and endings, and with D3 chose the arrangement, and but for magnetic metals and some other magnets set the film's thinning and inner displacements and each slab's far face, which DFT holds as they are. r²SCAN+rVV10 in our DFT code (PAW, 480 eV, dipole correction) relaxed up to 6 Å on each side of the interface, and the same atoms of each slab alone, for up to three pairs of endings. The values are those of the pair with the highest work of separation less the cost of its two cuts, which is the potential's less what the bare slabs gain in DFT.", "check_against_measurements": {"summary": "The works were compared with published values for 30 pairs. The 6 pairs of solid elements, whose values rest on estimated surface energies, were 0.27 J/m² off (root mean square), but the 24 of a metal on a carbide, nitride or boride, mostly measured as liquid drops and then raised by 28% (the median by which the solid metals' calculated surface energies exceed their liquids' measured surface tensions), were 1.3 J/m² too high on average, and their differences hardly beat predicting none (1.15 against 1.26 J/m²). The work functions of 41 faces, nearly all of elements, were 0.31 eV off, and 0.11 eV too low on average. Works between other compounds, and the distance, are unchecked. About a fifth of the library was added after this comparison: most of its magnets, ordered alloys and semimetals, every crystal of over 24 atoms, and those with Pr, Nd or a noble gas.", "properties": {"work of separation": {"bar": "missed, with an error in a change of 1.18 J/m², against a bar of 0.45 and 1.44 for predicting no change", "least_change_taken_as_resolved": "1.45 J/m²"}, "contact potential": {"bar": "missed, with an error in a change of 0.41 eV, against a bar of 0.30 and 0.82 for predicting no change", "least_change_taken_as_resolved": "0.45 eV"}}}, "warnings": ["Nothing tests how far the two crystals would react in time, or whether this interface could be grown. Other faces, endings or oxygen contents can give very different values."], "caution": "Some of these results are doubtful; see the notes after them.", "substrate": {"formula": "CuAu", "space_group": "P4/mmm", "face": "(101)", "cells_in_the_ending": 1, "outer_planes_before_relaxing": "CuAu, CuAu at 2.2 Å", "on_the_relaxed_bare_face": "each element's outermost atom lies at a depth of 0.0 Å for Au and 0.1 Å for Cu", "bare_work_function_eV": 5.03}, "film": {"formula": "Pd2Ge", "space_group": "P-62m", "face": "(10-10)", "cells_in_the_ending": 1, "outer_planes_before_relaxing": "Pd, Ge at 0.3 Å, Pd at 0.7 Å, Pd₂Ge at 2.3 Å", "on_the_relaxed_bare_face": "each element's outermost atom lies at a depth of 0.0 Å for Pd and 0.2 Å for Ge", "note": "The lattice lengths are the unstrained crystal's, and the bare levels the strained film's.", "bare_work_function_eV": 4.78}, "fit": "4 cells of Pd₂Ge(10-10) on 7 of CuAu(101), with [1-21-3] along [12-1], in 91.0 Å² and 156 atoms; the film is strained by +1.1% and −3.1% in the plane and +1.6% along its normal", "values": {"work_of_separation_J_per_m2": 2.58, "shortest_distance_across_A": 2.45, "contact_potential_eV": -0.25}, "standard_errors": {"work_of_separation_J_per_m2": 0.01, "contact_potential_eV": 0.05, "shortest_distance_across_A": 0.01}, "definitions": {"work_of_separation_J_per_m2": "The energy to part the interface into two relaxed slabs, with the film still strained.", "shortest_distance_across_A": "The shortest distance between an atom of the substrate and one of the film.", "contact_potential_eV": "The film's work function less the substrate's, on the bare faces that join.", "standard_errors": "Rough allowances for tied endings, a field in a slab, charge in r²SCAN's bands or a semimetal's gap on the k-mesh. They aren't statistical, and leave out the method's own error."}, "search": ["the learned potential PET-MAD, with D3's dispersion, relaxed 48 placings of 3 pairs of endings, and has a work of separation of 2.75 J/m² for this one", "CuAu ends, before relaxing and in one cell of its face, in CuAu, CuAu at 2.2 Å", "Pd₂Ge ends, before relaxing and in one cell of its face, in Pd, Ge at 0.3 Å, Pd at 0.7 Å, Pd₂Ge at 2.3 Å", "CuAu's (101) is (111) on the fcc-like axes that are often used for it"], "other_endings": ["in the same DFT with Pd₂Ge ending in Pd, Ge at 0.4 Å, Pd at 0.7 Å, Pd at 2.0 Å, which ranks 0.06 J/m² behind: contact potential −0.35 eV and work of separation 2.59 J/m², with a bare work function of 4.68 eV for Pd₂Ge and Pd–Cu nearest across (its joined cell's furthest atom, of Pd, moved 0.43 Å)", "in the same DFT with Pd₂Ge ending in Pd₂Ge, Pd at 1.5 Å, Ge at 1.9 Å, Pd at 2.3 Å, which ranks 0.09 J/m² behind: contact potential −0.32 eV and work of separation 2.55 J/m², with a bare work function of 4.71 eV for Pd₂Ge and Ge–Cu nearest across (its joined cell's furthest atom, of Pd, moved 0.39 Å)", "another pair of endings ties with the first, in this ranking or in the potential's alone, so its values could have come first"], "bonding": "shortest distance across 2.45 Å (Ge–Cu, the film's atom first); contacts within 1.17 times their covalent radii and 0.7 Å of both atoms' shortest: Ge–Cu 5.5 per nm² at 2.45–2.91 Å, Pd–Cu 13.2 per nm² at 2.52–3.17 Å, Ge–Au 3.3 per nm² at 2.58–2.87 Å, Pd–Au 12.1 per nm² at 2.66–2.96 Å", "structure": {"cell_A": [[-5.796, 4.488, 0.0], [-8.694, -8.976, 0.0], [0.0, 0.0, 38.4]], "symbols": "Cu Au Cu Au Cu Au Cu Au Cu Au Cu Au Cu Au Cu Au Cu Au Cu Au Cu Au Cu Au Cu Au Cu Au Cu Au Cu Au Cu Au Cu Au Cu Au Cu Au Cu Au Cu Au Cu Au Cu Au Cu Au Cu Au Cu Au Cu Au Cu Au Cu Au Cu Au Cu Au Cu Au Cu Au Cu Au Cu Au Cu Au Cu Au Cu Au Cu Au Cu Au Cu Au Pd Ge Pd Pd Pd Ge Pd Ge Pd Pd Ge Pd Pd Pd Ge Pd Ge Pd Pd Ge Pd Pd Pd Ge Pd Ge Pd Pd Ge Pd Pd Pd Ge Pd Ge Pd Pd Ge Pd Pd Pd Ge Pd Ge Pd Pd Ge Pd Pd Pd Ge Pd Ge Pd Pd Ge Pd Pd Pd Ge Pd Ge Pd Pd Ge Pd Pd Pd Ge Pd Ge Pd", "substrate_atoms": 84, "positions_from_the_learned_potential_A": [[-5.8, -5.04, 7.69], [-10.14, -2.82, 7.6], [-11.59, -3.08, 9.82], [-10.14, -0.84, 9.89], [-5.8, -5.61, 12.06], [-10.14, -3.37, 12.06], [-11.6, -3.74, 14.28], [-10.14, -1.49, 14.26], [-11.59, -1.91, 16.46], [-10.16, -4.13, 16.49], [-11.5, -4.5, 18.8], [-10.08, -2.18, 18.66], [-8.69, -0.55, 7.69], [-7.25, -2.82, 7.6], [-8.7, -3.08, 9.82], [-7.24, -0.84, 9.89], [-8.69, -1.13, 12.06], [-7.24, -3.37, 12.06], [-8.71, -3.73, 14.25], [-7.25, -1.5, 14.26], [-8.69, -1.91, 16.45], [-7.27, -4.13, 16.42], [-8.64, -4.45, 18.68], [-7.22, -2.17, 18.65], [-2.9, -0.55, 7.69], [-7.25, 1.67, 7.6], [-8.7, 1.41, 9.82], [-1.45, -0.84, 9.89], [-2.9, -1.13, 12.06], [-7.24, 1.12, 12.06], [-8.67, 0.76, 14.29], [-1.46, -1.47, 14.22], [-2.87, -1.9, 16.42], [-7.24, 0.3, 16.54], [-8.66, 0.03, 18.91], [-7.26, 2.31, 18.65], [-5.8, -0.55, 7.69], [-4.35, -2.82, 7.6], [-5.8, -3.08, 9.82], [-4.35, -0.84, 9.89], [-5.8, -1.13, 12.06], [-4.35, -3.37, 12.06], [-5.78, -3.74, 14.27], [-4.35, -1.5, 14.25], [-5.79, -1.92, 16.44], [-4.31, -4.15, 16.48], [-5.88, -4.54, 18.55], [-4.3, -2.26, 18.62], [-5.8, 3.94, 7.69], [-4.35, 1.67, 7.6], [-5.8, 1.41, 9.82], [-13.04, -5.33, 9.89], [-5.8, 3.36, 12.06], [-4.35, 1.12, 12.06], [-5.81, 0.75, 14.27], [-4.34, 3.0, 14.26], [-5.88, 2.56, 16.36], [-4.34, 0.31, 16.45], [-5.76, 0.03, 18.75], [-4.41, 2.31, 18.43], [-11.59, -5.04, 7.69], [-10.14, -7.31, 7.6], [-2.9, 1.41, 9.82], [-10.14, -5.33, 9.89], [-11.59, -5.61, 12.06], [-1.45, 1.12, 12.06], [-2.9, 0.76, 14.27], [-10.13, -5.98, 14.25], [-11.51, -6.4, 16.44], [-1.44, 0.35, 16.49], [-2.89, 0.07, 18.72], [-10.11, -6.68, 18.78], [-8.69, -5.04, 7.69], [-7.25, -7.31, 7.6], [-8.7, -7.57, 9.82], [-7.24, -5.33, 9.89], [-8.69, -5.61, 12.06], [-13.04, -3.37, 12.06], [-8.68, -8.22, 14.29], [-7.24, -5.98, 14.26], [-8.7, -6.38, 16.48], [-13.04, -4.19, 16.52], [-0.06, 0.02, 18.74], [-7.27, -6.76, 18.64], [-8.84, -6.88, 30.8], [-9.47, -1.49, 30.61], [-6.11, -5.61, 30.37], [-10.53, -3.08, 28.78], [-8.62, -5.15, 28.61], [-7.24, -7.16, 28.78], [-6.05, -5.61, 27.15], [-10.19, -4.88, 26.75], [-8.54, -6.92, 26.38], [-11.08, -2.98, 25.19], [-6.94, -5.45, 24.84], [-9.34, -5.08, 24.4], [-7.98, -6.97, 22.76], [-11.17, -1.14, 22.99], [-10.45, -6.62, 22.73], [-9.44, -4.96, 21.09], [-6.98, -5.29, 20.88], [-11.47, -2.92, 20.89], [-8.11, -3.52, 30.8], [-2.95, -2.61, 30.61], [-5.39, -2.25, 30.37], [-9.81, 0.29, 28.78], [-7.9, -1.78, 28.61], [-6.51, -3.79, 28.78], [-5.33, -2.25, 27.15], [-9.46, -1.52, 26.75], [-7.81, -3.55, 26.38], [-4.53, -4.12, 25.23], [-6.21, -2.11, 24.85], [-8.59, -1.69, 24.41], [-7.33, -3.64, 22.82], [-4.65, -2.39, 23.01], [-9.84, -3.21, 22.84], [-8.68, -1.7, 21.13], [-6.23, -2.08, 21.04], [-4.77, -4.07, 20.75], [-7.39, -0.15, 30.8], [-2.23, 0.75, 30.61], [-4.66, 1.12, 30.37], [-3.29, -0.83, 28.78], [-7.18, 1.58, 28.61], [-5.79, -0.42, 28.78], [-4.6, 1.12, 27.15], [-2.94, -2.64, 26.75], [-7.09, -0.19, 26.38], [-3.83, -0.74, 25.19], [-5.48, 1.29, 24.84], [-7.86, 1.69, 24.41], [-6.52, -0.27, 22.85], [-3.92, 1.08, 22.98], [-9.02, 0.11, 22.82], [-7.98, 1.68, 21.21], [-5.52, 1.39, 20.93], [-4.19, -0.66, 20.82], [-6.66, 3.21, 30.8], [-10.2, -4.86, 30.61], [-12.63, -4.49, 30.37], [-11.26, -6.44, 28.78], [-0.66, 0.46, 28.61], [-5.06, 2.94, 28.78], [-12.57, -4.49, 27.15], [-2.22, 0.73, 26.75], [-6.36, 3.18, 26.38], [-11.81, -6.37, 25.23], [-13.46, -4.33, 24.85], [-1.33, 0.59, 24.4], [-5.86, 3.11, 22.8], [-11.91, -4.63, 23.03], [-2.57, -0.95, 22.83], [-1.49, 0.46, 21.02], [-13.51, -4.31, 20.98], [-12.03, -6.27, 20.82]], "relaxed_positions_A": [[-5.8, -5.04, 7.69], [-10.14, -2.82, 7.6], [-11.59, -3.08, 9.82], [-10.14, -0.84, 9.89], [-5.8, -5.61, 12.06], [-10.14, -3.37, 12.06], [-11.6, -3.77, 14.28], [-10.15, -1.52, 14.27], [-11.61, -1.95, 16.46], [-10.18, -4.17, 16.51], [-11.56, -4.51, 18.8], [-10.08, -2.18, 18.66], [-8.69, -0.55, 7.69], [-7.25, -2.82, 7.6], [-8.7, -3.08, 9.82], [-7.24, -0.84, 9.89], [-8.69, -1.13, 12.06], [-7.24, -3.37, 12.06], [-8.72, -3.77, 14.25], [-7.25, -1.53, 14.25], [-8.69, -1.96, 16.44], [-7.29, -4.19, 16.41], [-8.66, -4.44, 18.7], [-7.22, -2.21, 18.64], [-2.9, -0.55, 7.69], [-7.25, 1.67, 7.6], [-8.7, 1.41, 9.82], [-1.45, -0.84, 9.89], [-2.9, -1.13, 12.06], [-7.24, 1.12, 12.06], [-8.68, 0.72, 14.29], [-1.46, -1.5, 14.21], [-2.87, -1.96, 16.4], [-7.26, 0.25, 16.55], [-8.63, 0.03, 18.95], [-7.28, 2.33, 18.64], [-5.8, -0.55, 7.69], [-4.35, -2.82, 7.6], [-5.8, -3.08, 9.82], [-4.35, -0.84, 9.89], [-5.8, -1.13, 12.06], [-4.35, -3.37, 12.06], [-5.79, -3.78, 14.26], [-4.36, -1.52, 14.24], [-5.8, -1.98, 16.42], [-4.32, -4.2, 16.49], [-5.9, -4.56, 18.55], [-4.32, -2.28, 18.59], [-5.8, 3.94, 7.69], [-4.35, 1.67, 7.6], [-5.8, 1.41, 9.82], [-13.04, -5.33, 9.89], [-5.8, 3.36, 12.06], [-4.35, 1.12, 12.06], [-5.82, 0.72, 14.28], [-4.34, 2.96, 14.26], [-5.88, 2.5, 16.35], [-4.36, 0.24, 16.48], [-5.82, 0.04, 18.78], [-4.41, 2.27, 18.43], [-11.59, -5.04, 7.69], [-10.14, -7.31, 7.6], [-2.9, 1.41, 9.82], [-10.14, -5.33, 9.89], [-11.59, -5.61, 12.06], [-1.45, 1.12, 12.06], [-2.9, 0.73, 14.29], [-10.14, -6.01, 14.25], [-11.53, -6.45, 16.43], [-1.44, 0.29, 16.51], [-2.88, 0.07, 18.73], [-10.13, -6.68, 18.78], [-8.69, -5.04, 7.69], [-7.25, -7.31, 7.6], [-8.7, -7.57, 9.82], [-7.24, -5.33, 9.89], [-8.69, -5.61, 12.06], [-13.04, -3.37, 12.06], [-8.69, -8.26, 14.29], [-7.25, -6.02, 14.26], [-8.74, -6.43, 16.46], [-13.06, -4.23, 16.52], [-0.05, 0.01, 18.76], [-7.3, -6.75, 18.63], [-8.82, -6.88, 30.81], [-9.46, -1.49, 30.62], [-6.1, -5.61, 30.38], [-10.52, -3.07, 28.79], [-8.61, -5.15, 28.62], [-7.22, -7.15, 28.79], [-6.04, -5.61, 27.17], [-10.17, -4.88, 26.76], [-8.52, -6.92, 26.39], [-11.06, -2.98, 25.21], [-6.93, -5.45, 24.85], [-9.31, -5.06, 24.4], [-7.99, -6.97, 22.74], [-11.2, -1.14, 22.99], [-10.48, -6.61, 22.77], [-9.44, -4.97, 21.1], [-6.99, -5.27, 20.86], [-11.48, -2.9, 20.87], [-8.1, -3.52, 30.81], [-2.94, -2.61, 30.62], [-5.37, -2.25, 30.38], [-9.8, 0.29, 28.79], [-7.89, -1.78, 28.62], [-6.5, -3.79, 28.79], [-5.31, -2.25, 27.17], [-9.45, -1.51, 26.76], [-7.8, -3.55, 26.39], [-4.51, -4.12, 25.24], [-6.2, -2.1, 24.86], [-8.57, -1.7, 24.42], [-7.34, -3.64, 22.78], [-4.67, -2.38, 23.01], [-9.84, -3.2, 22.82], [-8.67, -1.7, 21.1], [-6.23, -2.06, 21.02], [-4.78, -4.05, 20.75], [-7.37, -0.15, 30.81], [-2.22, 0.75, 30.62], [-4.65, 1.12, 30.38], [-3.28, -0.83, 28.79], [-7.16, 1.59, 28.62], [-5.78, -0.42, 28.79], [-4.59, 1.12, 27.17], [-2.93, -2.64, 26.76], [-7.08, -0.19, 26.39], [-3.8, -0.74, 25.21], [-5.47, 1.28, 24.86], [-7.84, 1.68, 24.41], [-6.54, -0.28, 22.82], [-3.95, 1.06, 22.99], [-9.04, 0.11, 22.81], [-7.97, 1.68, 21.2], [-5.53, 1.38, 20.92], [-4.19, -0.67, 20.81], [-6.65, 3.22, 30.81], [-10.19, -4.86, 30.62], [-12.62, -4.49, 30.38], [-11.24, -6.44, 28.79], [-0.64, 0.46, 28.62], [-5.05, 2.94, 28.79], [-12.56, -4.49, 27.17], [-2.2, 0.73, 26.76], [-6.35, 3.18, 26.39], [-11.76, -6.37, 25.24], [-13.45, -4.34, 24.87], [-1.31, 0.57, 24.4], [-5.86, 3.1, 22.76], [-11.93, -4.61, 23.02], [-2.57, -0.96, 22.81], [-1.46, 0.49, 21.04], [-13.49, -4.31, 20.97], [-12.04, -6.29, 20.82]], "largest_force_eV_per_A": 0.022}, "notes_on_the_results": {"warnings": ["The calculated cell of CuAu differs in shape from its measured one by over 5%, so the fit and the strains may not be the real crystal's."]}, "run_times": ["structure search with the learned potential PET-MAD and D3 (156 atoms): 264 s on 16 vCPUs (AMD EPYC).", "r²SCAN+rVV10 relaxation of a slab in our DFT code, 7 runs (72 to 156 atoms): 96 to 887 s each on 16 vCPUs (Intel Xeon).", "r²SCAN+rVV10 single point of a slab in our DFT code, 3 runs (156 atoms): 298 to 448 s each on 60 vCPUs (AMD EPYC, Intel Xeon).", "r²SCAN+rVV10 single point of a slab in our DFT code, 4 runs (72 to 84 atoms): 246 to 496 s each on 16 vCPUs (Intel Xeon)."]}